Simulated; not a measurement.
{"formula": "AcHCl2", "space_group": "P2_1/m", "property": "effective masses", "method": {"name": "r²SCAN without spin–orbit coupling or phonons, as the bare bands' conductivity masses, averaged over each edge's carriers at 300 K", "program": "The DFT code and BoltzTraP2 26.3.1", "known_error": "In our tests against HSE06 with spin–orbit coupling, r²SCAN's mean masses were 8% off for the electrons of 12 semiconductors and 13% off for the holes of nine, which were mostly too light."}, "notes": ["A carrier's mass is the harmonic mean over directions.", "The distance to the next band is the least at one k-point, among the states within 0.1 eV of the edge.", "Coordinates of k are in the reciprocal axes of the conventional cell.", "The remaining notes are on the crystal's structure and ground state.", "The gap of a halide in r²SCAN is typically 25 to 35% too narrow, by our tests."], "values": {"electron_mass_mₑ": 1.8, "electron_masses_by_direction_mₑ": {"along b": 0.85, "along c": 2.3, "normal to the bc plane": 21}, "electron_density_of_states_mass_mₑ": 3.2, "effective_density_of_conduction_states_at_300_K_per_cm3": 1.5e+20, "conduction_bottom_at": "zone-boundary point k = (0.5, 0, −0.5)", "distance_to_the_next_conduction_band_eV": 0.34, "hole_mass_mₑ": 1.7, "hole_masses_by_direction_mₑ": {"at 7° from c": 0.71, "along b": 3.2, "at 7° from the normal to the bc plane": 10}, "hole_density_of_states_mass_mₑ": 3.1, "effective_density_of_valence_states_at_300_K_per_cm3": 1.4e+20, "valence_top_at": "zone-boundary point k = (0, 0, 0.5)", "distance_to_the_next_valence_band_eV": 0.3}, "structure": {"cell": {"a": 6.988, "b": 4.288, "c": 6.879, "beta": 109.13}, "sites": [["Ac", "2e", 0.1659, 0.25, 0.3471], ["H", "2e", 0.8725, 0.25, 0.472], ["Cl", "2e", 0.1284, 0.25, 0.8874], ["Cl", "2e", 0.5543, 0.25, 0.7144]], "relaxed_in": "r²SCAN", "starting_structure": "a calculated one from the Alexandria database"}, "ground_state": {"method": "r²SCAN", "program": "dft", "energy_above_hull_meV_per_atom": 21, "magnetic_order": "none"}, "run_times": {"this_property": ["r²SCAN single point with band energies (8 atoms, 48 k-points, bands at 78 k-points): 24 s on 4 vCPUs (Intel Xeon).", "r²SCAN single point with band energies, 4 runs (8 atoms, 48 k-points): from 12 s (bands at 277 k-points) to 23 s (bands at 320 k-points) on 16 vCPUs (Intel Xeon), summing to 77 s.", "BoltzTraP2, band interpolation and Boltzmann transport (8 atoms, 5 bands, 590 irreducible k-points): 7 s on 4 vCPUs (AMD EPYC).", "Together these used 23 vCPU-minutes."]}}